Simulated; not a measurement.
{"formula": "Ca2Pd3Ga4Sn", "space_group": "P-4m2", "property": "Bader charges", "method": {"name": "r²SCAN, with Bader's analysis of the density", "program": "our DFT code", "known_error": "In our tests on over 100 crystals, our DFT code's and VASP's mean charges of an element differed by 0.01 e in the median, and by about 0.3 e at most, in perchlorates, where our DFT code's match a calculation with all the electrons."}, "notes": ["Sites are numbered by element in the order of the structure's list, and are given only where an element's atoms differ by 0.05 e or more.", "A Bader charge is not an oxidation state: in a salt it's usually smaller, and in an alloy it also counts how the atoms share the space.", "Our own script averages the atoms' charges, and gives any maximum of the density on a bond between two like atoms of a non-metal or metalloid to those atoms.", "Electrons between the atoms, as in an electride, count as an atom's unless the density has a maximum there.", "The values leave out spin–orbit coupling."], "structure": {"cell": {"a": 4.222, "c": 11.061}, "sites": [["Ca", "2g", 0, 0.5, 0.2598], ["Pd", "1a", 0, 0, 0], ["Pd", "2g", 0, 0.5, 0.6259], ["Ga", "1c", 0.5, 0.5, 0.5], ["Ga", "1d", 0, 0, 0.5], ["Ga", "2g", 0, 0.5, 0.8484], ["Sn", "1b", 0.5, 0.5, 0]], "relaxed_in": "r²SCAN", "starting_structure": "a calculated one from the Alexandria database"}, "values": {"mean_charges_e": {"Ca": 1.43, "Pd": -1.01, "Ga": 0.06, "Sn": -0.08}, "charges_of_unlike_sites_e": {"Pd1": -0.77, "Pd2": -1.13, "Ga1": 0.26, "Ga2": 0.25, "Ga3": -0.13}, "mean_basin_volumes_Å3": {"Ca": 14.3, "Pd": 23.9, "Ga": 18.2, "Sn": 24.1}}, "ground_state": {"method": "r²SCAN", "program": "our DFT code", "energy_above_hull_meV_per_atom": 48, "magnetic_order": "none"}, "run_times": {"this_property": ["Our DFT code, r²SCAN single point with Bader charges (10 atoms, 432 k-points): 45 s on 4 vCPUs (AMD EPYC)."]}}